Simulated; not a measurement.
{"formula": "BeTe", "space_group": "R-3m", "property": "refractive index and optical absorption", "method": {"name": "r²SCAN+rVV10 by independent particles, moved to HSE06's gap, without excitons, local fields, phonons or spin–orbit coupling", "program": "dft", "known_error": "In our tests on 54 crystals with direct gaps over 1.2 eV, it missed the refractive index measured below the gap by 3% on average, while Abbe numbers were about a quarter too high, and absorption near the edge was often only half the measured."}, "notes": ["Local fields would lower the index and the absorption most for light polarised perpendicular to its layers. In our tests on four layered semiconductors, that index less the one within the layers was 0.2 to 0.6 too high, so a large birefringence may be half the real one, and a small one many times too small or of the wrong sign. If p, d or f levels of Te form a band edge, spin–orbit coupling mixes them, which can brighten a weak or forbidden transition, though not one that parity forbids, and can shrink the spread between polarisations.", "The onsets share the error of HSE06's gap. In our tests on 150 semiconductors to which it gave 1 to 4 eV, HSE06 missed the measured gap by 0.3 eV on average, and was up to about 1 eV too narrow in ionic ones.", "Coordinates of k are in the reciprocal axes of the conventional cell.", "The remaining notes are on the crystal's structure and ground state.", "The gap in r²SCAN+rVV10 is typically 20 to 30% too narrow, by our tests.", "With spin–orbit coupling a gap in r²SCAN+rVV10 is usually too narrow, so it needn't be nearer the real one than the gap without."], "caution": "Some of these results are doubtful; see the notes after them.", "structure": {"cell": {"a": 3.953, "c": 20.874}, "sites": [["Be", "6c", 0, 0, 0.1279], ["Te", "6c", 0, 0, 0.2485]], "relaxed_in": "r²SCAN+rVV10", "starting_structure": "a calculated one from the Alexandria database"}, "values": {"refractive_index_at_long_wavelengths": 2.58, "electronic_permittivity": 6.68, "refractive_index_at_589_nm": 2.73, "refractive_index_at_589_nm_by_polarisation": {"across c": 2.75, "along c": 2.69}, "birefringence_at_long_wavelengths": 0.044, "birefringence_at_589_nm": 0.058, "abbe_number": null, "onset_of_direct_absorption_at_1_per_μm_eV": 3.91, "onset_above_band_gap_eV": 1.37, "onset_of_direct_absorption_at_10_per_μm_eV": 4.33, "direct_absorption_at_589_nm_per_μm": 0, "efficiency_of_an_ideal_solar_cell_0.5_μm_thick_by_direct_absorption_percent": 0.2}, "measured": ["Measured on BeTe (zinc blende, F-43m): electronic permittivity 7 (298 K, infrared reflection).", "Measured on BeTe (F-43m): refractive index 2.65 (at 589 nm)."], "ground_state": {"method": "r²SCAN+rVV10", "program": "dft", "energy_above_hull_meV_per_atom": 109, "magnetic_order": "none"}, "notes_on_the_results": {"notes": ["Every transition is moved up by 0.37 eV, which makes the least direct gap 3.47 eV, as in HSE06. The band gap in HSE06 is 2.54 eV, and without phonons nothing is absorbed between the two.", "The transition across r²SCAN+rVV10's least direct gap, at a point near k = (0, 0, 0.29), is forbidden or nearly so: its Kane energy 2|p|²/m is under 0.01 eV. The first transition at that point whose mean Kane energy is 1 eV or more lies 0.51 eV higher.", "Direct absorption that is under 1 per μm, but can still matter in a thick piece, begins at the least direct gap of 3.47 eV.", "Some polarisation reaches 1 per μm at 3.87 eV, and at 4.09 eV all of them do, a spread of 0.22 eV. By axis, it is first reached at 3.87 eV across c and 4.09 eV along c.", "Up to 10 eV, the mean ε₂, smoothed by 0.1 eV, has a peak of 26 at 5.6 eV.", "The mean index rises by 0.1138 from 656 to 486 nm, for an Abbe number of 15.2, which doesn't count, since with phonons the crystal would absorb some of that light across its indirect gap.", "Sunlight (AM1.5G) offers 5.7 mA/cm² above the band gap of 2.54 eV, of which a film 500 nm thick on a mirror, with no reflection at its front, absorbs 0.1 by direct transitions. With only the radiative loss of a perfect absorber with that gap, a film's efficiency would be 0.2%. With so indirect a gap a real film also absorbs with a phonon's help, as silicon does, and could be far more efficient.", "Spin–orbit coupling, which is left out, narrows the least direct gap by 0.33 eV, and may move the onsets by as much. A solar cell's efficiency could be far from this one.", "The remaining notes are on the crystal's structure and ground state.", "The crystal lies 109 meV per atom above another structure of this formula, one from the Materials Project in space group F-43m."]}, "run_times": {"this_property": ["HSE06 single point with band energies (4 atoms, 108 k-points, bands at 5 k-points): 8 s on 16 vCPUs (AMD EPYC).", "r²SCAN+rVV10 single point with independent-particle optics (4 atoms, 196 k-points, 37 bands, k·p interpolation between the k-points): 16 s on 4 vCPUs (Intel Xeon).", "r²SCAN+rVV10 single point with independent-particle optics (4 atoms, 196 k-points, 1 k-point for the optics, 9 empty bands): 9 s on 4 vCPUs (AMD EPYC).", "Together these used 3.8 vCPU-minutes."]}}